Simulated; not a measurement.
{"formula": "La4ZnIn3", "space_group": "P4/mmm", "property": "relaxed structure and formation energy", "method": {"name": "r²SCAN", "program": "dft", "known_error": "On alloys and other crystals with few anions or none in our tests, it missed measured formation enthalpies by 0.05 eV per atom and volumes by 1.5% on average. Its competing phases and elements may have used any of our builds. Put on one zero, their energies agreed within 0.13 meV per atom in nine of ten, but about one magnetic run in fifty ended in another state."}, "notes": ["The hull is built from a list of measured and predicted phases of these elements, in the same method. Most of those were relaxed by a learned potential and then loosely by DFT, which in a few left the potential's cell as it was.", "The states at the Fermi level are averaged over about 0.1 eV.", "A label such as La1 counts that element's sites, in the structure's order.", "The formation energy is relative to double hcp La, hcp Zn and tetragonal In.", "Our list of phases has no other structure of this formula, so none was compared."], "values": {"formation_energy_eV_per_atom": -0.565, "energy_above_hull_meV_per_atom": 18, "cohesive_energy_eV_per_atom": 3.61, "band_gap_eV": 0.0, "states_at_fermi_level_per_eV_per_atom": 0.65, "unenhanced_sommerfeld_coefficient_mJ_per_K2_per_mol_of_atoms": 1.53, "density_g_per_cm3": 6.72, "volume_Å3_per_atom": 29.83, "magnetic_order": "none", "dimensions_of_bonding": 3, "is_polar": false, "nearest_neighbours_Å": {"La–Zn": 3.24, "La–In": 3.42}, "neighbours": {"La1": "4 Zn at 3.24 Å, 4 In at 3.42 Å and 5 La (1 at 3.55 and 4 at 3.84 Å)", "La2": "8 In (4 at 3.44 and 4 at 3.45 Å) and 4 La at 3.84 Å", "Zn": "8 La at 3.24 Å [cube]", "In1": "8 La at 3.44 Å", "In2": "8 La (4 at 3.42 and 4 at 3.45 Å)"}, "shortest_distances_of_other_pairs_Å": {"Zn–Zn": 3.84, "In–In": 3.84, "Zn–In": 3.85}, "lowest_mixture_of_other_formulas": [{"formula": "LaIn", "space_group": "I4/mmm", "share_of_atoms": 0.562, "formation_energy_eV_per_atom": -0.66, "structure_is_from": "our own calculations"}, {"formula": "La5In3", "space_group": "I4/mcm", "share_of_atoms": 0.25, "formation_energy_eV_per_atom": -0.547, "structure_is_by_analogy": true}, {"formula": "LaZn2", "space_group": "Imma", "share_of_atoms": 0.188, "formation_energy_eV_per_atom": -0.4, "structure_is_from": "the Materials Project"}], "energy_above_that_mixture_meV_per_atom": 18}, "structure": {"cell": {"a": 3.839, "c": 16.189}, "sites": [["La", "2g", 0, 0, 0.1095], ["La", "2g", 0, 0, 0.3698], ["Zn", "1c", 0.5, 0.5, 0], ["In", "1d", 0.5, 0.5, 0.5], ["In", "2h", 0.5, 0.5, 0.2378]], "relaxed_in": "r²SCAN", "before_relaxation": {"source": "a calculated one from the Alexandria database", "space_group": "P4/mmm", "cell": {"a": 3.824, "c": 16.324}, "sites": [["La", "2g", 0, 0, 0.1103], ["La", "2g", 0, 0, 0.3697], ["Zn", "1c", 0.5, 0.5, 0], ["In", "1d", 0.5, 0.5, 0.5], ["In", "2h", 0.5, 0.5, 0.2383]]}}, "notes_on_the_results": {"notes": ["DFT reaches this structure both by itself and after a learned potential has taken the relaxation's first steps. No distortion of lower symmetry was looked for, except any that an order of spins or orbitals brings, so the crystal may be unstable against one.", "The relaxed crystal is itself among the listed phases, one from Alexandria.", "No lower state came from starting with parallel or opposed spins."]}, "run_times": {"relaxation_and_ground_state": ["The learned potential PET-MAD, first guess at the structure, which DFT may not use (8 atoms): 19 s on 4 vCPUs (AMD EPYC).", "r²SCAN single point, 11 runs (8 atoms): from 9 s (243 k-points, light settings) to 59 s (243 k-points, spin-polarised, light settings) on 4 vCPUs (AMD EPYC), summing to 4.3 min.", "r²SCAN single point, 2 runs (16 atoms, 100 k-points, spin-polarised, light settings): 10 to 11 s each on 16 vCPUs.", "r²SCAN relaxation, 2 runs (8 atoms, 200 k-points, spin-polarised, 8 steps): 39 to 42 s each on 16 vCPUs (AMD EPYC).", "r²SCAN relaxation, 2 runs (8 atoms): 9 s (64 k-points, 2 steps) and 25 s (196 k-points, 4 steps) on 4 vCPUs (AMD EPYC).", "r²SCAN single point with band energies (8 atoms, 196 k-points, bands at 111 k-points): 9 s on 16 vCPUs (AMD EPYC).", "Together these used 50 vCPU-minutes."]}}